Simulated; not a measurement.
{"formula": "Fe2Pd8In", "space_group": "C2/m", "property": "relaxed structure and formation energy", "method": {"name": "r²SCAN", "program": "dft", "known_error": "On magnetic metals in our tests, it missed measured formation enthalpies by 0.08 eV per atom and volumes by 2% on average. Its competing phases and elements may have used any of our builds. Put on one zero, their energies agreed within 0.13 meV per atom in nine of ten, but about one magnetic run in fifty ended in another state."}, "notes": ["A learned potential took the relaxation's first steps, and DFT finished it. No distortion of lower symmetry was looked for, except any that an order of spins or orbitals brings, so the crystal may be unstable against one.", "The hull is built from a list of measured and predicted phases of these elements, in the same method. Most of those were relaxed by a learned potential and then loosely by DFT, which in a few left the potential's cell as it was.", "In our tests the cohesive energies of 22 transition metals missed by 0.4 eV per atom on average, and a compound carries its elements' errors in proportion.", "The states at the Fermi level are averaged over about 0.1 eV.", "A label such as Pd1 counts that element's sites, in the structure's order.", "Our list of phases has no other structure of this formula, so none was compared.", "r²SCAN puts the magnetic metals Cr, Fe and Co too low in energy beside many of their compounds, so one that has been made can seem unstable, most of all where that element is among its competing phases. In our tests, the formation energies of CoSb, Co₂P, Zr₂Co, HfCo₂, FeGe, FeSi and Cr₃Si lay about 0.1 to 0.2 eV per atom above measured ones, but those of Pt's alloys with Cr or Fe (CrPt₃, FePt, FePt₃ and Fe₃Pt) lay about as far below.", "r²SCAN can give a metal moments that are too large, or that the real one lacks, and can choose the wrong order."], "values": {"formation_energy_eV_per_atom": -0.263, "energy_above_hull_meV_per_atom": 21, "cohesive_energy_eV_per_atom": 4.31, "band_gap_eV": 0.0, "states_at_fermi_level_per_eV_per_atom": 0.53, "unenhanced_sommerfeld_coefficient_mJ_per_K2_per_mol_of_atoms": 1.25, "density_g_per_cm3": 10.87, "volume_Å3_per_atom": 14.97, "magnetic_order": "ferromagnetic", "kind_of_order_is_decided_in_this_method": true, "net_moment_μB_per_formula_unit": 8.37, "dimensions_of_bonding": 3, "is_polar": false, "nearest_neighbours_Å": {"Fe–Pd": 2.6, "Pd–In": 2.71}, "neighbours": {"Fe": "10 Pd at 2.60 to 2.76 Å and 2 Fe at 2.98 Å [cuboctahedron]", "Pd1": "3 Fe (2 at 2.65 and 1 at 2.74 Å), 8 Pd at 2.72 to 2.97 Å and 1 In at 2.85 Å [cuboctahedron]", "Pd2": "3 Fe (1 at 2.60 and 2 at 2.76 Å), 8 Pd at 2.69 to 2.81 Å and 1 In at 2.71 Å [cuboctahedron]", "Pd3": "3 Fe at 2.64 Å, 7 Pd at 2.69 to 2.94 Å and 2 In at 2.91 Å [cuboctahedron]", "Pd4": "1 Fe at 2.64 Å, 9 Pd at 2.74 to 2.94 Å and 2 In at 2.80 Å [cuboctahedron]", "In": "12 Pd at 2.71 to 2.91 Å [cuboctahedron]"}, "shortest_distances_of_other_pairs_Å": {"Fe–In": 3.84, "In–In": 3.98}, "lowest_mixture_of_other_formulas": [{"formula": "FePd2", "space_group": "I4/mmm", "share_of_atoms": 0.364, "formation_energy_eV_per_atom": -0.161, "structure_is_from": "Alexandria"}, {"formula": "Pd3In", "space_group": "I4/mmm", "share_of_atoms": 0.364, "formation_energy_eV_per_atom": -0.503, "structure_is_from": "the Materials Project"}, {"formula": "Fe2Pd7", "space_group": "Fmmm", "share_of_atoms": 0.273, "formation_energy_eV_per_atom": -0.157, "structure_is_by_analogy": true}], "energy_above_that_mixture_meV_per_atom": 21}, "structure": {"cell": {"a": 13.893, "b": 3.984, "c": 6.201, "beta": 106.38}, "sites": [["Fe", "4i", 0.2768, 0, 0.3479], ["Pd", "4i", 0.1018, 0, 0.4677], ["Pd", "4i", 0.1821, 0, 0.921], ["Pd", "4i", 0.3506, 0, 0.7889], ["Pd", "4i", 0.4548, 0, 0.2728], ["In", "2a", 0, 0, 0]], "relaxed_in": "r²SCAN", "before_relaxation": {"source": "a calculated one from the Alexandria database", "space_group": "C2/m", "cell": {"a": 14.049, "b": 3.995, "c": 6.25, "beta": 106.03}, "sites": [["Fe", "4i", 0.2758, 0, 0.3495], ["Pd", "4i", 0.1013, 0, 0.4667], ["Pd", "4i", 0.1826, 0, 0.9178], ["Pd", "4i", 0.3521, 0, 0.7921], ["Pd", "4i", 0.4544, 0, 0.2736], ["In", "2a", 0, 0, 0]]}}, "notes_on_the_results": {"notes": ["The formation energy is relative to ferromagnetic bcc Fe, fcc Pd (ferromagnetic in r²SCAN, unlike the real metal; the moments lower that metal by about 10 meV per Pd atom) and tetragonal In."]}, "run_times": {"relaxation_and_ground_state": ["The learned potential PET-OMat, first guess at the structure, which DFT may not use (11 atoms): 11 s on 4 vCPUs (AMD EPYC).", "r²SCAN single point, 2 runs (11 atoms): 17 s (315 k-points, light settings) and 18 s (72 k-points, spin-polarised) on 4 vCPUs (AMD EPYC).", "r²SCAN single point, 21 runs (spin-polarised): from 13 s (11 atoms, 288 k-points, light settings) to 99 s (44 atoms, 160 k-points) on 16 vCPUs (AMD EPYC), summing to 11 min.", "r²SCAN relaxation, 4 runs (spin-polarised): from 22 s (11 atoms, 240 k-points, 5 steps) to 3.2 min (44 atoms, 160 k-points, 4 steps) on 16 vCPUs (AMD EPYC), summing to 6.3 min.", "r²SCAN single point with band energies (11 atoms, 640 k-points, bands at 404 k-points, spin-polarised): 43 s on 16 vCPUs (AMD EPYC).", "Together these used 4.8 vCPU-hours."]}}